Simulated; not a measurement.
{"material": "amorphous LaScO₃ on GaN", "family": "amorphous insulators on GaN and silicon carbide", "design": {"channel": "GaN", "host": "La", "guest": "Sc", "share": 0.5, "nitrogen": 0}, "what": "one periodic stack of amorphous LaScO₃ and GaN(0001), with two interfaces", "formula": "Ga120La21Sc21H18N120O72", "method": "Quenched from the melt with the learned potential PET-MAD, and partly relaxed in r²SCAN with the channel's inner planes held. The barriers use this stack's line-up, HSE06 edges for the channel, and dielectric-dependent PBE0 edges for the vibrating glass. The channel is two mirrored halves, whose backs are capped with hydrogen and face each other across a gap.", "check_against_measurements": {"summary": "Barriers for holes were compared with 18 photoemission values from three groups, mostly of simple oxides on GaN. A change of insulator within one group's values was 0.63 eV off, against 1.03 eV for predicting no change, but among the metal oxides alone it was hardly better than predicting no change. Barriers for electrons failed the same check (1.6 eV off, no better than no change), and oxynitrides, the interface's own dipole and the other properties are unchecked.", "properties": {"barrier for holes": {"bar": "missed, with an error in a change of 0.63 eV, where 0.5 was allowed and predicting no change gives 1.03", "least_change_taken_as_resolved": "0.65 eV"}}, "failed": {"barrier for electrons": "an error in a change of 1.63 eV, against a bar of 0.50 and 1.60 for predicting no change"}}, "known_limit": "Against 12 measured cases on GaN and SiC, ten of this method's conduction edges were within about 0.8 eV, as often high as low. MgO's was about 3 eV too low, and that of an oxide of Al and Ti 1.5 eV too high. So a change in the barrier for electrons between insulators was no better than predicting none.", "caveats": ["By our own rule, a cell is partly crystallised if its cations' strongest Bragg peak is over half a perfect crystal's. Glassy ones have 0.15 to 0.4 of it, and some lie between.", "The hybrid's gaps of these glasses can miss those of real films by about 2 eV either way. Silica's is 9.9 eV against a measured 8.9 (Afanas'ev and Stesmans, 2000), and MgO's barriers on GaN are 2.3 eV for holes and 0.1 for electrons, against a measured 1.2 and 2.8 (Supardan and colleagues, 2019)."], "against_photoemission": "This very pair wasn't compared. In the check's La₂O₃ on GaN, the barrier for holes is 0.97 eV below one group's measured value. This design may miss by another amount.", "quench_ps": 13.8, "partly_crystallised": false, "strongest_bragg_peak_of_the_cations": 0.384, "barriers_ev": {"electrons": 1.385, "holes": 0.916}, "r2scan_gap_at_one_k_point_ev": 2.355, "largest_force_left_ev_angstrom": 0.279, "structure_from_learned_potential": {"lattice_angstrom": [[9.567, 5.524, 0.0], [-9.567, 5.524, 0.0], [0.0, 0.0, 47.195]], "sites_fractional": [["Ga", 0.9946, 0.4972, 0.5941], ["Ga", 0.1564, 0.8225, 0.5919], ["Ga", 0.9973, 0.9936, 0.5927], ["Ga", 0.1604, 0.3245, 0.596], ["Ga", 0.3314, 0.6644, 0.5947], ["Ga", 0.3285, 0.1652, 0.5938], ["Ga", 0.49, 0.4935, 0.5989], ["Ga", 0.6685, 0.8372, 0.5976], ["Ga", 0.4966, 0.9971, 0.5858], ["Ga", 0.6621, 0.3327, 0.5941], ["Ga", 0.8216, 0.6635, 0.5949], ["Ga", 0.832, 0.1663, 0.5946], ["N", 0.1643, 0.6602, 0.5802], ["N", 0.3274, 0.9955, 0.5806], ["N", 0.1631, 0.1628, 0.5802], ["N", 0.3271, 0.4943, 0.5823], ["N", 0.4997, 0.8313, 0.5809], ["N", 0.4952, 0.332, 0.5814], ["N", 0.6542, 0.664, 0.5828], ["N", 0.8319, 1.0, 0.581], ["N", 0.6646, 0.1653, 0.5803], ["N", 0.8281, 0.4985, 0.5808], ["N", 0.9907, 0.8254, 0.5793], ["N", 0.9981, 0.3319, 0.5812], ["Ga", 0.1665, 0.665, 0.5391], ["Ga", 0.3308, 0.9999, 0.5383], ["Ga", 0.166, 0.1668, 0.5392], ["Ga", 0.3329, 0.4984, 0.5406], ["Ga", 0.5005, 0.8305, 0.5388], ["Ga", 0.4996, 0.3345, 0.5399], ["Ga", 0.6642, 0.6659, 0.5407], ["Ga", 0.8327, 0.9996, 0.5398], ["Ga", 0.669, 0.1688, 0.5384], ["Ga", 0.8333, 0.5007, 0.5395], ["Ga", 0.9978, 0.832, 0.5387], ["Ga", 0.0008, 0.3335, 0.5398], ["N", 0.0, 0.5, 0.5259], ["N", 0.1667, 0.8333, 0.5259], ["N", 0.0, 0.0, 0.5259], ["N", 0.1667, 0.3333, 0.5259], ["N", 0.3333, 0.6667, 0.5259], ["N", 0.3333, 0.1667, 0.5259], ["N", 0.5, 0.5, 0.5259], ["N", 0.6667, 0.8333, 0.5259], ["N", 0.5, 0.0, 0.5259], ["N", 0.6667, 0.3333, 0.5259], ["N", 0.8333, 0.6667, 0.5259], ["N", 0.8333, 0.1667, 0.5259], ["Ga", 0.0, 0.5, 0.4844], ["Ga", 0.1667, 0.8333, 0.4844], ["Ga", 0.0, 0.0, 0.4844], ["Ga", 0.1667, 0.3333, 0.4844], ["Ga", 0.3333, 0.6667, 0.4844], ["Ga", 0.3333, 0.1667, 0.4844], ["Ga", 0.5, 0.5, 0.4844], ["Ga", 0.6667, 0.8333, 0.4844], ["Ga", 0.5, 0.0, 0.4844], ["Ga", 0.6667, 0.3333, 0.4844], ["Ga", 0.8333, 0.6667, 0.4844], ["Ga", 0.8333, 0.1667, 0.4844], ["N", 0.1667, 0.6667, 0.4709], ["N", 0.3333, 1.0, 0.4709], ["N", 0.1667, 0.1667, 0.4709], ["N", 0.3333, 0.5, 0.4709], ["N", 0.5, 0.8333, 0.4709], ["N", 0.5, 0.3333, 0.4709], ["N", 0.6667, 0.6667, 0.4709], ["N", 0.8333, 1.0, 0.4709], ["N", 0.6667, 0.1667, 0.4709], ["N", 0.8333, 0.5, 0.4709], ["N", 0.0, 0.8333, 0.4709], ["N", 1.0, 0.3333, 0.4709], ["Ga", 0.1667, 0.6667, 0.4294], ["Ga", 0.3333, 1.0, 0.4294], ["Ga", 0.1667, 0.1667, 0.4294], ["Ga", 0.3333, 0.5, 0.4294], ["Ga", 0.5, 0.8333, 0.4294], ["Ga", 0.5, 0.3333, 0.4294], ["Ga", 0.6667, 0.6667, 0.4294], ["Ga", 0.8333, 1.0, 0.4294], ["Ga", 0.6667, 0.1667, 0.4294], ["Ga", 0.8333, 0.5, 0.4294], ["Ga", 0.0, 0.8333, 0.4294], ["Ga", 1.0, 0.3333, 0.4294], ["N", 0.0, 0.5, 0.4159], ["N", 0.1667, 0.8333, 0.4159], ["N", 0.0, 0.0, 0.4159], ["N", 0.1667, 0.3333, 0.4159], ["N", 0.3333, 0.6667, 0.4159], ["N", 0.3333, 0.1667, 0.4159], ["N", 0.5, 0.5, 0.4159], ["N", 0.6667, 0.8333, 0.4159], ["N", 0.5, 0.0, 0.4159], ["N", 0.6667, 0.3333, 0.4159], ["N", 0.8333, 0.6667, 0.4159], ["N", 0.8333, 0.1667, 0.4159], ["Ga", 0.0, 0.5, 0.3744], ["Ga", 0.1667, 0.8333, 0.3744], ["Ga", 0.0, 0.0, 0.3744], ["Ga", 0.1667, 0.3333, 0.3744], ["Ga", 0.3333, 0.6667, 0.3744], ["Ga", 0.3333, 0.1667, 0.3744], ["Ga", 0.5, 0.5, 0.3744], ["Ga", 0.6667, 0.8333, 0.3744], ["Ga", 0.5, 0.0, 0.3744], ["Ga", 0.6667, 0.3333, 0.3744], ["Ga", 0.8333, 0.6667, 0.3744], ["Ga", 0.8333, 0.1667, 0.3744], ["N", 0.1667, 0.6667, 0.3608], ["N", 0.3333, 1.0, 0.3608], ["N", 0.1667, 0.1667, 0.3608], ["N", 0.3333, 0.5, 0.3608], ["N", 0.5, 0.8333, 0.3608], ["N", 0.5, 0.3333, 0.3608], ["N", 0.6667, 0.6667, 0.3608], ["N", 0.8333, 1.0, 0.3608], ["N", 0.6667, 0.1667, 0.3608], ["N", 0.8333, 0.5, 0.3608], ["N", 0.0, 0.8333, 0.3608], ["N", 1.0, 0.3333, 0.3608], ["H", 0.3333, 1.0, 0.3392], ["H", 0.1667, 0.1667, 0.3392], ["H", 0.3333, 0.5, 0.3392], ["H", 0.5, 0.8333, 0.3392], ["H", 0.6667, 0.6667, 0.3392], ["H", 0.6667, 0.1667, 0.3392], ["H", 0.8333, 0.5, 0.3392], ["H", 0.0, 0.8333, 0.3392], ["H", 1.0, 0.3333, 0.3392], ["Ga", 0.0027, 0.4996, 0.999], ["Ga", 0.1768, 0.8355, 0.9994], ["Ga", 0.0116, 0.0014, 0.9977], ["Ga", 0.171, 0.3352, 0.0018], ["Ga", 0.3361, 0.6688, 0.0006], ["Ga", 0.3395, 0.1708, 0.0019], ["Ga", 0.5039, 0.5028, 0.9986], ["Ga", 0.6691, 0.8367, 0.008], ["Ga", 0.5109, 0.0051, 0.0013], ["Ga", 0.6739, 0.3336, 0.0015], ["Ga", 0.8373, 0.67, 0.9981], ["Ga", 0.839, 0.1685, 0.9981], ["N", 0.1687, 0.6661, 0.0132], ["N", 0.3409, 0.0022, 0.0139], ["N", 0.17, 0.1676, 0.0143], ["N", 0.34, 0.5039, 0.0138], ["N", 0.501, 0.8326, 0.0155], ["N", 0.5078, 0.3401, 0.0136], ["N", 0.6704, 0.6684, 0.013], ["N", 0.8415, 0.0016, 0.0121], ["N", 0.6762, 0.1687, 0.0148], ["N", 0.8384, 0.5056, 0.0131], ["N", 0.0063, 0.8336, 0.0123], ["N", 0.003, 0.3346, 0.0137], ["Ga", 0.1662, 0.6663, 0.0548], ["Ga", 0.3339, 0.9998, 0.0552], ["Ga", 0.1668, 0.1665, 0.0553], ["Ga", 0.3345, 0.5006, 0.0551], ["Ga", 0.4982, 0.8329, 0.0566], ["Ga", 0.5012, 0.3345, 0.055], ["Ga", 0.6671, 0.6644, 0.0555], ["Ga", 0.8372, 0.0032, 0.0552], ["Ga", 0.6683, 0.167, 0.0554], ["Ga", 0.8347, 0.5012, 0.0546], ["Ga", 0.0009, 0.8333, 0.0541], ["Ga", 0.0001, 0.334, 0.0548], ["N", 0.0, 0.5, 0.0686], ["N", 0.1667, 0.8333, 0.0686], ["N", 0.0, 0.0, 0.0686], ["N", 0.1667, 0.3333, 0.0686], ["N", 0.3333, 0.6667, 0.0686], ["N", 0.3333, 0.1667, 0.0686], ["N", 0.5, 0.5, 0.0686], ["N", 0.6667, 0.8333, 0.0686], ["N", 0.5, 0.0, 0.0686], ["N", 0.6667, 0.3333, 0.0686], ["N", 0.8333, 0.6667, 0.0686], ["N", 0.8333, 0.1667, 0.0686], ["Ga", 0.0, 0.5, 0.1101], ["Ga", 0.1667, 0.8333, 0.1101], ["Ga", 0.0, 0.0, 0.1101], ["Ga", 0.1667, 0.3333, 0.1101], ["Ga", 0.3333, 0.6667, 0.1101], ["Ga", 0.3333, 0.1667, 0.1101], ["Ga", 0.5, 0.5, 0.1101], ["Ga", 0.6667, 0.8333, 0.1101], ["Ga", 0.5, 0.0, 0.1101], ["Ga", 0.6667, 0.3333, 0.1101], ["Ga", 0.8333, 0.6667, 0.1101], ["Ga", 0.8333, 0.1667, 0.1101], ["N", 0.1667, 0.6667, 0.1236], ["N", 0.3333, 1.0, 0.1236], ["N", 0.1667, 0.1667, 0.1236], ["N", 0.3333, 0.5, 0.1236], ["N", 0.5, 0.8333, 0.1236], ["N", 0.5, 0.3333, 0.1236], ["N", 0.6667, 0.6667, 0.1236], ["N", 0.8333, 1.0, 0.1236], ["N", 0.6667, 0.1667, 0.1236], ["N", 0.8333, 0.5, 0.1236], ["N", 0.0, 0.8333, 0.1236], ["N", 1.0, 0.3333, 0.1236], ["Ga", 0.1667, 0.6667, 0.1651], ["Ga", 0.3333, 1.0, 0.1651], ["Ga", 0.1667, 0.1667, 0.1651], ["Ga", 0.3333, 0.5, 0.1651], ["Ga", 0.5, 0.8333, 0.1651], ["Ga", 0.5, 0.3333, 0.1651], ["Ga", 0.6667, 0.6667, 0.1651], ["Ga", 0.8333, 1.0, 0.1651], ["Ga", 0.6667, 0.1667, 0.1651], ["Ga", 0.8333, 0.5, 0.1651], ["Ga", 0.0, 0.8333, 0.1651], ["Ga", 1.0, 0.3333, 0.1651], ["N", 0.0, 0.5, 0.1787], ["N", 0.1667, 0.8333, 0.1787], ["N", 0.0, 0.0, 0.1787], ["N", 0.1667, 0.3333, 0.1787], ["N", 0.3333, 0.6667, 0.1787], ["N", 0.3333, 0.1667, 0.1787], ["N", 0.5, 0.5, 0.1787], ["N", 0.6667, 0.8333, 0.1787], ["N", 0.5, 0.0, 0.1787], ["N", 0.6667, 0.3333, 0.1787], ["N", 0.8333, 0.6667, 0.1787], ["N", 0.8333, 0.1667, 0.1787], ["Ga", 0.0, 0.5, 0.2201], ["Ga", 0.1667, 0.8333, 0.2201], ["Ga", 0.0, 0.0, 0.2201], ["Ga", 0.1667, 0.3333, 0.2201], ["Ga", 0.3333, 0.6667, 0.2201], ["Ga", 0.3333, 0.1667, 0.2201], ["Ga", 0.5, 0.5, 0.2201], ["Ga", 0.6667, 0.8333, 0.2201], ["Ga", 0.5, 0.0, 0.2201], ["Ga", 0.6667, 0.3333, 0.2201], ["Ga", 0.8333, 0.6667, 0.2201], ["Ga", 0.8333, 0.1667, 0.2201], ["N", 0.1667, 0.6667, 0.2337], ["N", 0.3333, 1.0, 0.2337], ["N", 0.1667, 0.1667, 0.2337], ["N", 0.3333, 0.5, 0.2337], ["N", 0.5, 0.8333, 0.2337], ["N", 0.5, 0.3333, 0.2337], ["N", 0.6667, 0.6667, 0.2337], ["N", 0.8333, 1.0, 0.2337], ["N", 0.6667, 0.1667, 0.2337], ["N", 0.8333, 0.5, 0.2337], ["N", 0.0, 0.8333, 0.2337], ["N", 1.0, 0.3333, 0.2337], ["H", 0.3333, 1.0, 0.2553], ["H", 0.1667, 0.1667, 0.2553], ["H", 0.3333, 0.5, 0.2553], ["H", 0.5, 0.8333, 0.2553], ["H", 0.6667, 0.6667, 0.2553], ["H", 0.6667, 0.1667, 0.2553], ["H", 0.8333, 0.5, 0.2553], ["H", 0.0, 0.8333, 0.2553], ["H", 1.0, 0.3333, 0.2553], ["O", 0.3034, 0.446, 0.8495], ["Sc", 0.4729, 0.8215, 0.8719], ["La", 0.0904, 0.0757, 0.7319], ["O", 0.2669, 0.1756, 0.904], ["Sc", 0.4888, 0.1577, 0.6557], ["O", 0.6423, 0.876, 0.8456], ["O", 0.5512, 0.9851, 0.965], ["O", 0.4203, 0.3828, 0.798], ["O", 0.2739, 0.4022, 0.6932], ["O", 0.2415, 0.1239, 0.8205], ["O", 0.7553, 0.3999, 0.9088], ["O", 0.3562, 0.9558, 0.6661], ["O", 0.8258, 0.6942, 0.7482], ["O", 0.8585, 0.0006, 0.728], ["O", 0.317, 0.1442, 0.633], ["O", 0.296, 0.6758, 0.6955], ["Sc", 0.3302, 0.5123, 0.9428], ["O", 0.1356, 0.9281, 0.7619], ["La", 0.8245, 0.1288, 0.8687], ["O", 0.2696, 0.6774, 0.8734], ["Sc", 0.0797, 0.9372, 0.8134], ["O", 0.3727, 0.8068, 0.82], ["O", 0.412, 0.0191, 0.7337], ["Sc", 0.4569, 0.2481, 0.8206], ["La", 0.2325, 0.8357, 0.707], ["Sc", 0.5774, 0.0044, 0.8206], ["O", 0.3445, 0.6793, 0.9611], ["La", 0.9262, 0.4175, 0.8137], ["La", 0.5284, 0.3142, 0.9329], ["O", 0.4592, 0.4584, 0.6377], ["O", 0.7329, 0.2256, 0.7403], ["La", 0.9881, 0.6692, 0.9308], ["O", 0.9079, 0.8406, 0.8385], ["O", 0.1108, 0.6544, 0.7408], ["Sc", 0.2206, 0.0137, 0.9395], ["O", 0.8749, 0.5007, 0.7743], ["La", 0.2323, 0.4995, 0.7356], ["O", 0.6591, 0.6825, 0.7971], ["Sc", 0.9527, 0.6537, 0.652], ["O", 0.1722, 0.487, 0.7955], ["La", 0.9058, 0.0593, 0.6609], ["O", 0.8382, 0.7001, 0.8956], ["O", 0.9894, 0.4946, 0.9594], ["Sc", 0.3603, 0.3661, 0.8809], ["La", 0.3326, 0.9087, 0.7766], ["O", 0.9476, 0.3004, 0.9031], ["Sc", 0.9975, 0.71, 0.7654], ["O", 0.0979, 0.7607, 0.8044], ["La", 0.1718, 0.4945, 0.6608], ["O", 0.6499, 0.3046, 0.6324], ["O", 0.8246, 0.6833, 0.9588], ["Sc", 0.1788, 0.7385, 0.8425], ["O", 0.1748, 0.9086, 0.8553], ["O", 0.6443, 0.9259, 0.7855], ["O", 0.965, 0.3582, 0.6883], ["O", 0.1906, 0.3528, 0.9632], ["La", 0.6196, 0.528, 0.6744], ["O", 0.5451, 0.5066, 0.8989], ["O", 0.0229, 0.2934, 0.8467], ["O", 0.1077, 0.8792, 0.9089], ["Sc", 0.1368, 0.4572, 0.873], ["La", 0.7244, 0.4891, 0.8679], ["O", 0.7749, 0.1666, 0.8197], ["La", 0.6513, 0.4837, 0.7756], ["O", 0.6086, 0.721, 0.6941], ["O", 0.8706, 0.1804, 0.9596], ["O", 0.7928, 0.648, 0.6337], ["O", 0.0042, 0.9788, 0.6314], ["La", 0.6825, 0.7206, 0.9245], ["O", 0.4675, 0.2671, 0.864], ["Sc", 0.7689, 0.866, 0.8143], ["O", 0.4542, 0.2667, 0.6838], ["La", 0.1599, 0.2738, 0.8076], ["O", 0.5059, 0.0131, 0.8632], ["O", 0.2053, 0.8414, 0.9599], ["O", 0.4007, 0.0298, 0.9178], ["O", 0.6837, 0.8796, 0.6357], ["Sc", 0.9843, 0.8835, 0.8785], ["La", 0.0513, 0.184, 0.9289], ["Sc", 0.2919, 0.2836, 0.6633], ["O", 0.4823, 0.0992, 0.8009], ["O", 0.8394, 0.1837, 0.6335], ["La", 0.6707, 0.7744, 0.7407], ["O", 0.5242, 0.8058, 0.9119], ["La", 0.5009, 0.8239, 0.6664], ["O", 0.1308, 0.0979, 0.6817], ["Sc", 0.3471, 0.0585, 0.8791], ["O", 0.0477, 0.0098, 0.9594], ["O", 0.9793, 0.4943, 0.6337], ["Sc", 0.4146, 0.8706, 0.9394], ["Sc", 0.8128, 0.3218, 0.6579], ["O", 0.2386, 0.4202, 0.906], ["O", 0.0438, 0.8055, 0.6821], ["O", 0.9046, 0.9994, 0.8936], ["Sc", 0.8443, 0.3251, 0.9388], ["O", 0.3535, 0.179, 0.9635], ["O", 0.0936, 0.2571, 0.7555], ["Sc", 0.1585, 0.9634, 0.6527], ["O", 0.6337, 0.4021, 0.7288], ["O", 0.5076, 0.5193, 0.9583], ["La", 0.8746, 0.4526, 0.7228], ["O", 0.3492, 0.6798, 0.6333], ["Sc", 0.563, 0.2, 0.7179], ["La", 0.8297, 0.1275, 0.7654], ["O", 0.1225, 0.7967, 0.6295], ["O", 0.4328, 0.6303, 0.7573], ["O", 0.8168, 0.4986, 0.6786], ["O", 0.6444, 0.1679, 0.6814], ["O", 0.6854, 0.3167, 0.9631], ["O", 0.15, 0.2985, 0.6354], ["La", 0.4174, 0.6156, 0.807], ["O", 0.9552, 0.0161, 0.7957], ["O", 0.0034, 0.5475, 0.8544], ["O", 0.6817, 0.399, 0.8218]]}, "structure_after_r2scan": {"lattice_angstrom": [[9.567, 5.524, 0.0], [-9.567, 5.524, 0.0], [0.0, 0.0, 47.195]], "sites_fractional": [["Ga", 0.9952, 0.4962, 0.5944], ["Ga", 0.1568, 0.8223, 0.5911], ["Ga", 0.9971, 0.9949, 0.5929], ["Ga", 0.1636, 0.3283, 0.5961], ["Ga", 0.3303, 0.6637, 0.5947], ["Ga", 0.3296, 0.1664, 0.5937], ["Ga", 0.4915, 0.4944, 0.5988], ["Ga", 0.6653, 0.8355, 0.5958], ["Ga", 0.4981, 0.9982, 0.5861], ["Ga", 0.6645, 0.3323, 0.5943], ["Ga", 0.8227, 0.6666, 0.5945], ["Ga", 0.8342, 0.1647, 0.5978], ["N", 0.1635, 0.6589, 0.5798], ["N", 0.3283, 0.9963, 0.5805], ["N", 0.1637, 0.1641, 0.5804], ["N", 0.3298, 0.4962, 0.5819], ["N", 0.4968, 0.8304, 0.5803], ["N", 0.4976, 0.3327, 0.5814], ["N", 0.6546, 0.6635, 0.582], ["N", 0.8319, 0.0006, 0.5812], ["N", 0.6683, 0.1649, 0.5808], ["N", 0.8295, 0.5001, 0.5811], ["N", 0.9916, 0.8275, 0.5789], ["N", 0.997, 0.3298, 0.5819], ["Ga", 0.1663, 0.6645, 0.5391], ["Ga", 0.3311, 0.0001, 0.5384], ["Ga", 0.1659, 0.167, 0.5395], ["Ga", 0.3333, 0.4987, 0.5406], ["Ga", 0.4998, 0.8305, 0.5387], ["Ga", 0.5001, 0.3347, 0.5401], ["Ga", 0.6642, 0.6656, 0.5405], ["Ga", 0.8331, 0.0007, 0.5401], ["Ga", 0.6701, 0.1689, 0.539], ["Ga", 0.8336, 0.501, 0.5398], ["Ga", 0.9976, 0.8324, 0.5387], ["Ga", 0.0001, 0.3327, 0.5404], ["N", 0.0, 0.5, 0.5259], ["N", 0.1667, 0.8333, 0.5259], ["N", 0.0, 0.0, 0.5259], ["N", 0.1667, 0.3333, 0.5259], ["N", 0.3333, 0.6667, 0.5259], ["N", 0.3333, 0.1667, 0.5259], ["N", 0.5, 0.5, 0.5259], ["N", 0.6667, 0.8333, 0.5259], ["N", 0.5, 0.0, 0.5259], ["N", 0.6667, 0.3333, 0.5259], ["N", 0.8333, 0.6667, 0.5259], ["N", 0.8333, 0.1667, 0.5259], ["Ga", 0.0, 0.5, 0.4844], ["Ga", 0.1667, 0.8333, 0.4844], ["Ga", 0.0, 0.0, 0.4844], ["Ga", 0.1667, 0.3333, 0.4844], ["Ga", 0.3333, 0.6667, 0.4844], ["Ga", 0.3333, 0.1667, 0.4844], ["Ga", 0.5, 0.5, 0.4844], ["Ga", 0.6667, 0.8333, 0.4844], ["Ga", 0.5, 0.0, 0.4844], ["Ga", 0.6667, 0.3333, 0.4844], ["Ga", 0.8333, 0.6667, 0.4844], ["Ga", 0.8333, 0.1667, 0.4844], ["N", 0.1667, 0.6667, 0.4709], ["N", 0.3333, 1.0, 0.4709], ["N", 0.1667, 0.1667, 0.4709], ["N", 0.3333, 0.5, 0.4709], ["N", 0.5, 0.8333, 0.4709], ["N", 0.5, 0.3333, 0.4709], ["N", 0.6667, 0.6667, 0.4709], ["N", 0.8333, 1.0, 0.4709], ["N", 0.6667, 0.1667, 0.4709], ["N", 0.8333, 0.5, 0.4709], ["N", 0.0, 0.8333, 0.4709], ["N", 1.0, 0.3333, 0.4709], ["Ga", 0.1667, 0.6667, 0.4294], ["Ga", 0.3333, 1.0, 0.4294], ["Ga", 0.1667, 0.1667, 0.4294], ["Ga", 0.3333, 0.5, 0.4294], ["Ga", 0.5, 0.8333, 0.4294], ["Ga", 0.5, 0.3333, 0.4294], ["Ga", 0.6667, 0.6667, 0.4294], ["Ga", 0.8333, 1.0, 0.4294], ["Ga", 0.6667, 0.1667, 0.4294], ["Ga", 0.8333, 0.5, 0.4294], ["Ga", 0.0, 0.8333, 0.4294], ["Ga", 1.0, 0.3333, 0.4294], ["N", 0.0, 0.5, 0.4159], ["N", 0.1667, 0.8333, 0.4159], ["N", 0.0, 0.0, 0.4159], ["N", 0.1667, 0.3333, 0.4159], ["N", 0.3333, 0.6667, 0.4159], ["N", 0.3333, 0.1667, 0.4159], ["N", 0.5, 0.5, 0.4159], ["N", 0.6667, 0.8333, 0.4159], ["N", 0.5, 0.0, 0.4159], ["N", 0.6667, 0.3333, 0.4159], ["N", 0.8333, 0.6667, 0.4159], ["N", 0.8333, 0.1667, 0.4159], ["Ga", 0.0, 0.5, 0.3744], ["Ga", 0.1667, 0.8333, 0.3744], ["Ga", 0.0, 0.0, 0.3744], ["Ga", 0.1667, 0.3333, 0.3744], ["Ga", 0.3333, 0.6667, 0.3744], ["Ga", 0.3333, 0.1667, 0.3744], ["Ga", 0.5, 0.5, 0.3744], ["Ga", 0.6667, 0.8333, 0.3744], ["Ga", 0.5, 0.0, 0.3744], ["Ga", 0.6667, 0.3333, 0.3744], ["Ga", 0.8333, 0.6667, 0.3744], ["Ga", 0.8333, 0.1667, 0.3744], ["N", 0.1667, 0.6667, 0.3608], ["N", 0.3333, 1.0, 0.3608], ["N", 0.1667, 0.1667, 0.3608], ["N", 0.3333, 0.5, 0.3608], ["N", 0.5, 0.8333, 0.3608], ["N", 0.5, 0.3333, 0.3608], ["N", 0.6667, 0.6667, 0.3608], ["N", 0.8333, 1.0, 0.3608], ["N", 0.6667, 0.1667, 0.3608], ["N", 0.8333, 0.5, 0.3608], ["N", 0.0, 0.8333, 0.3608], ["N", 1.0, 0.3333, 0.3608], ["H", 0.3333, 1.0, 0.3392], ["H", 0.1667, 0.1667, 0.3392], ["H", 0.3333, 0.5, 0.3392], ["H", 0.5, 0.8333, 0.3392], ["H", 0.6667, 0.6667, 0.3392], ["H", 0.6667, 0.1667, 0.3392], ["H", 0.8333, 0.5, 0.3392], ["H", 0.0, 0.8333, 0.3392], ["H", 1.0, 0.3333, 0.3392], ["Ga", 0.0012, 0.5002, 0.9987], ["Ga", 0.1761, 0.8368, 0.999], ["Ga", 0.0106, 0.0033, 0.9973], ["Ga", 0.1714, 0.3371, 0.0004], ["Ga", 0.336, 0.6682, 0.9989], ["Ga", 0.3381, 0.1708, 0.0014], ["Ga", 0.5012, 0.5026, 0.9997], ["Ga", 0.6684, 0.8373, 0.0083], ["Ga", 0.5086, 0.0067, 0.001], ["Ga", 0.6702, 0.3341, 0.0017], ["Ga", 0.8346, 0.6716, 0.9994], ["Ga", 0.8377, 0.1697, 0.9992], ["N", 0.1694, 0.667, 0.0126], ["N", 0.3393, 0.0029, 0.014], ["N", 0.1697, 0.1698, 0.0139], ["N", 0.3376, 0.5048, 0.0138], ["N", 0.4995, 0.8332, 0.0148], ["N", 0.5047, 0.3393, 0.0141], ["N", 0.6677, 0.6686, 0.0143], ["N", 0.8407, 0.0023, 0.0126], ["N", 0.6743, 0.1697, 0.0149], ["N", 0.8368, 0.5057, 0.0134], ["N", 0.0065, 0.8357, 0.0125], ["N", 0.0041, 0.3366, 0.0136], ["Ga", 0.1666, 0.6664, 0.0542], ["Ga", 0.3336, 0.0, 0.055], ["Ga", 0.1669, 0.1672, 0.0548], ["Ga", 0.3337, 0.5007, 0.0548], ["Ga", 0.4974, 0.8328, 0.056], ["Ga", 0.5005, 0.3341, 0.0551], ["Ga", 0.6667, 0.6646, 0.0559], ["Ga", 0.8373, 0.0032, 0.0552], ["Ga", 0.6678, 0.1671, 0.0554], ["Ga", 0.8345, 0.501, 0.0546], ["Ga", 0.0014, 0.834, 0.0541], ["Ga", 0.0009, 0.3345, 0.0546], ["N", 0.0, 0.5, 0.0686], ["N", 0.1667, 0.8333, 0.0686], ["N", 0.0, 0.0, 0.0686], ["N", 0.1667, 0.3333, 0.0686], ["N", 0.3333, 0.6667, 0.0686], ["N", 0.3333, 0.1667, 0.0686], ["N", 0.5, 0.5, 0.0686], ["N", 0.6667, 0.8333, 0.0686], ["N", 0.5, 0.0, 0.0686], ["N", 0.6667, 0.3333, 0.0686], ["N", 0.8333, 0.6667, 0.0686], ["N", 0.8333, 0.1667, 0.0686], ["Ga", 0.0, 0.5, 0.1101], ["Ga", 0.1667, 0.8333, 0.1101], ["Ga", 0.0, 0.0, 0.1101], ["Ga", 0.1667, 0.3333, 0.1101], ["Ga", 0.3333, 0.6667, 0.1101], ["Ga", 0.3333, 0.1667, 0.1101], ["Ga", 0.5, 0.5, 0.1101], ["Ga", 0.6667, 0.8333, 0.1101], ["Ga", 0.5, 0.0, 0.1101], ["Ga", 0.6667, 0.3333, 0.1101], ["Ga", 0.8333, 0.6667, 0.1101], ["Ga", 0.8333, 0.1667, 0.1101], ["N", 0.1667, 0.6667, 0.1236], ["N", 0.3333, 1.0, 0.1236], ["N", 0.1667, 0.1667, 0.1236], ["N", 0.3333, 0.5, 0.1236], ["N", 0.5, 0.8333, 0.1236], ["N", 0.5, 0.3333, 0.1236], ["N", 0.6667, 0.6667, 0.1236], ["N", 0.8333, 1.0, 0.1236], ["N", 0.6667, 0.1667, 0.1236], ["N", 0.8333, 0.5, 0.1236], ["N", 0.0, 0.8333, 0.1236], ["N", 1.0, 0.3333, 0.1236], ["Ga", 0.1667, 0.6667, 0.1651], ["Ga", 0.3333, 1.0, 0.1651], ["Ga", 0.1667, 0.1667, 0.1651], ["Ga", 0.3333, 0.5, 0.1651], ["Ga", 0.5, 0.8333, 0.1651], ["Ga", 0.5, 0.3333, 0.1651], ["Ga", 0.6667, 0.6667, 0.1651], ["Ga", 0.8333, 1.0, 0.1651], ["Ga", 0.6667, 0.1667, 0.1651], ["Ga", 0.8333, 0.5, 0.1651], ["Ga", 0.0, 0.8333, 0.1651], ["Ga", 1.0, 0.3333, 0.1651], ["N", 0.0, 0.5, 0.1787], ["N", 0.1667, 0.8333, 0.1787], ["N", 0.0, 0.0, 0.1787], ["N", 0.1667, 0.3333, 0.1787], ["N", 0.3333, 0.6667, 0.1787], ["N", 0.3333, 0.1667, 0.1787], ["N", 0.5, 0.5, 0.1787], ["N", 0.6667, 0.8333, 0.1787], ["N", 0.5, 0.0, 0.1787], ["N", 0.6667, 0.3333, 0.1787], ["N", 0.8333, 0.6667, 0.1787], ["N", 0.8333, 0.1667, 0.1787], ["Ga", 0.0, 0.5, 0.2201], ["Ga", 0.1667, 0.8333, 0.2201], ["Ga", 0.0, 0.0, 0.2201], ["Ga", 0.1667, 0.3333, 0.2201], ["Ga", 0.3333, 0.6667, 0.2201], ["Ga", 0.3333, 0.1667, 0.2201], ["Ga", 0.5, 0.5, 0.2201], ["Ga", 0.6667, 0.8333, 0.2201], ["Ga", 0.5, 0.0, 0.2201], ["Ga", 0.6667, 0.3333, 0.2201], ["Ga", 0.8333, 0.6667, 0.2201], ["Ga", 0.8333, 0.1667, 0.2201], ["N", 0.1667, 0.6667, 0.2337], ["N", 0.3333, 1.0, 0.2337], ["N", 0.1667, 0.1667, 0.2337], ["N", 0.3333, 0.5, 0.2337], ["N", 0.5, 0.8333, 0.2337], ["N", 0.5, 0.3333, 0.2337], ["N", 0.6667, 0.6667, 0.2337], ["N", 0.8333, 1.0, 0.2337], ["N", 0.6667, 0.1667, 0.2337], ["N", 0.8333, 0.5, 0.2337], ["N", 0.0, 0.8333, 0.2337], ["N", 1.0, 0.3333, 0.2337], ["H", 0.3333, 1.0, 0.2553], ["H", 0.1667, 0.1667, 0.2553], ["H", 0.3333, 0.5, 0.2553], ["H", 0.5, 0.8333, 0.2553], ["H", 0.6667, 0.6667, 0.2553], ["H", 0.6667, 0.1667, 0.2553], ["H", 0.8333, 0.5, 0.2553], ["H", 0.0, 0.8333, 0.2553], ["H", 1.0, 0.3333, 0.2553], ["O", 0.3241, 0.4884, 0.8481], ["Sc", 0.4951, 0.8705, 0.8726], ["La", 0.1174, 0.1388, 0.7272], ["O", 0.2682, 0.1871, 0.9049], ["Sc", 0.4936, 0.1681, 0.656], ["O", 0.6524, 0.9142, 0.8436], ["O", 0.5408, 0.9902, 0.9643], ["O", 0.4261, 0.4035, 0.7967], ["O", 0.2563, 0.3853, 0.6957], ["O", 0.256, 0.1824, 0.8346], ["O", 0.7616, 0.4393, 0.9114], ["O", 0.3578, 0.9636, 0.6639], ["O", 0.8375, 0.7312, 0.7447], ["O", 0.8746, 0.0401, 0.7247], ["O", 0.3194, 0.1485, 0.6326], ["O", 0.3006, 0.6933, 0.6959], ["Sc", 0.3305, 0.5089, 0.9388], ["O", 0.1568, 0.966, 0.7487], ["La", 0.8488, 0.1581, 0.8639], ["O", 0.2971, 0.7248, 0.8695], ["Sc", 0.0949, 0.9878, 0.8225], ["O", 0.3846, 0.8469, 0.8153], ["O", 0.4427, 0.0492, 0.7311], ["Sc", 0.4696, 0.2869, 0.8229], ["La", 0.2365, 0.868, 0.7075], ["Sc", 0.5864, 0.0424, 0.8186], ["O", 0.3523, 0.6777, 0.9592], ["La", 0.9274, 0.454, 0.8125], ["La", 0.5158, 0.3243, 0.9326], ["O", 0.4664, 0.4636, 0.6377], ["O", 0.7515, 0.2882, 0.742], ["La", 0.9639, 0.6652, 0.9322], ["O", 0.9061, 0.856, 0.8396], ["O", 0.1213, 0.6938, 0.7425], ["Sc", 0.2121, 0.0147, 0.9382], ["O", 0.8889, 0.5613, 0.776], ["La", 0.2318, 0.5345, 0.7379], ["O", 0.6746, 0.7182, 0.7949], ["Sc", 0.9503, 0.649, 0.6505], ["O", 0.1936, 0.5328, 0.7935], ["La", 0.8636, 0.9971, 0.6636], ["O", 0.8083, 0.7183, 0.8973], ["O", 0.9799, 0.4932, 0.9597], ["Sc", 0.3399, 0.3704, 0.8793], ["La", 0.3451, 0.9518, 0.7738], ["O", 0.8948, 0.2713, 0.9053], ["Sc", 0.0106, 0.7684, 0.7649], ["O", 0.1266, 0.8437, 0.8024], ["La", 0.1705, 0.4966, 0.6628], ["O", 0.6572, 0.2982, 0.632], ["O", 0.8141, 0.6909, 0.9611], ["Sc", 0.1991, 0.7819, 0.8394], ["O", 0.1758, 0.9322, 0.8578], ["O", 0.6609, 0.9601, 0.7838], ["O", 0.9737, 0.4021, 0.6922], ["O", 0.1942, 0.3574, 0.9619], ["La", 0.622, 0.5453, 0.6745], ["O", 0.4942, 0.5143, 0.9054], ["O", 0.0395, 0.3446, 0.8442], ["O", 0.0851, 0.8712, 0.9105], ["Sc", 0.1688, 0.5109, 0.8677], ["La", 0.7174, 0.5132, 0.8696], ["O", 0.7827, 0.2058, 0.8159], ["La", 0.6566, 0.5162, 0.7744], ["O", 0.6533, 0.7805, 0.6901], ["O", 0.8622, 0.1832, 0.9611], ["O", 0.7959, 0.66, 0.6332], ["O", 0.0005, 0.9769, 0.6313], ["La", 0.6602, 0.7264, 0.9295], ["O", 0.4889, 0.3092, 0.8681], ["Sc", 0.7817, 0.8986, 0.8137], ["O", 0.4595, 0.2795, 0.6837], ["La", 0.1759, 0.3159, 0.8071], ["O", 0.5116, 0.0515, 0.8602], ["O", 0.202, 0.8436, 0.9597], ["O", 0.3841, 0.0216, 0.915], ["O", 0.6671, 0.8741, 0.6334], ["Sc", 0.9733, 0.8901, 0.8802], ["La", 0.0349, 0.1903, 0.9287], ["Sc", 0.291, 0.2851, 0.6628], ["O", 0.4819, 0.1368, 0.8012], ["O", 0.8453, 0.1733, 0.6373], ["La", 0.6857, 0.8117, 0.7391], ["O", 0.5341, 0.835, 0.9118], ["La", 0.4883, 0.8355, 0.6652], ["O", 0.139, 0.0922, 0.6804], ["Sc", 0.3521, 0.0874, 0.8779], ["O", 0.0407, 0.016, 0.959], ["O", 0.9789, 0.489, 0.6338], ["Sc", 0.4044, 0.8731, 0.9389], ["Sc", 0.8175, 0.32, 0.6603], ["O", 0.2103, 0.4252, 0.9028], ["O", 0.04, 0.7954, 0.6806], ["O", 0.9384, 0.042, 0.8889], ["Sc", 0.8251, 0.3219, 0.9402], ["O", 0.3498, 0.1745, 0.9632], ["O", 0.0915, 0.2946, 0.7568], ["Sc", 0.1589, 0.9628, 0.6509], ["O", 0.635, 0.4463, 0.7262], ["O", 0.5021, 0.5163, 0.9603], ["La", 0.8856, 0.5133, 0.722], ["O", 0.3413, 0.6788, 0.6332], ["Sc", 0.5793, 0.2372, 0.717], ["La", 0.8383, 0.166, 0.7623], ["O", 0.1199, 0.7938, 0.6283], ["O", 0.4488, 0.6619, 0.7552], ["O", 0.8022, 0.4969, 0.6762], ["O", 0.6462, 0.1746, 0.6825], ["O", 0.6682, 0.3166, 0.9635], ["O", 0.1688, 0.3199, 0.6349], ["La", 0.4354, 0.6634, 0.8051], ["O", 0.9766, 0.0617, 0.8022], ["O", 0.0312, 0.594, 0.8511], ["O", 0.6865, 0.4332, 0.823]]}, "definitions": "The barrier for holes is the channel's valence edge less the insulator's, and that for electrons is the insulator's conduction edge less the channel's. By our own rule, the glass's valence edge passes over one filled level for every 20 anions, which in oxides usually puts it 0.2 to 0.7 eV under the highest, and with nitrogen can put it further. Its conduction edge passes over up to as many empty levels that are spread over fewer than ten atoms.", "run_times": ["r²SCAN and HSE06 on the channel's crystal (4 atoms): 11 s on 16 vCPUs (Intel Xeon).", "melt, quench and vibrations of the glass with PET-MAD, 6 runs (100 atoms): 2,043 to 2,118 s each on 4 vCPUs (AMD EPYC).", "r²SCAN relaxation of the glass in the DFT code, 6 runs (100 atoms): 109 to 695 s each on 16 vCPUs (AMD EPYC, Intel Xeon).", "levels of the glass in the DFT code, once with HSE06 and twice with dielectric-dependent PBE0, 6 runs (100 atoms): 292 to 590 s each on 16 vCPUs (AMD EPYC, Intel Xeon).", "melt and quench of the insulator on the channel with PET-MAD, 10 runs (282 atoms): 1,268 to 2,805 s each on 16 vCPUs (AMD EPYC).", "r²SCAN relaxation of the stack in the DFT code, 10 runs (372 atoms): 498 to 1,665 s each on 16 vCPUs (Intel Xeon)."]}